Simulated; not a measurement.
{"series": "Quadrupole couplings: added H atoms in amorphous In–Ga–Zn oxides in which Zn is 1/5 of the cations", "what_changes": "how much of the rest is Ga, in place of In, and the rate of cooling where the members' names differ in it", "about": "These values are gathered from the members' own records, and the series may have further members that aren't given here. A pair of members is compared in the methods that have both. The methods disagree on it if two put it in opposite orders, each by more than any stated margin, and it's otherwise too close to tell if one is within that margin. Signs are counted likewise. A percentage is null where the mean size is within the margin. Agreement between methods doesn't show that they're right.", "quantities": [{"quantity": "the mean over a film of the size of ²H's C_Q at a hydroxyl's H at charge +1, in MHz", "methods_and_checks": ["Plane-wave PAW DFT in VASP 6.6.1, with the potentials In_d, Ga_d_GW, Zn, O and H, at 450 eV, in a periodic amorphous cell of about 72 metal atoms, made self-consistent at the one k-point (¼, ¼, ¼). Each run begins with a rough one in PBEsol, which in a charged cell gives a BRMIX warning, as it starts from neutral atoms. Every run is a single point at a structure that r²SCAN relaxed in our DFT code, in a cell that a learned potential had quenched. A defect's structure is a minimum from a search about one site. It needn't be the lowest there, nor its charge the stable one. The cell has one defect for about 100 O, and a uniform background cancels any charge. Its O are matched to the perfect film's by the least movement, which also names any vacant site, and a distance from the defect is from the nearest of that site and its H. r²SCAN and LAK are meta-GGAs, and HSE06 is a screened hybrid. A quadrupole coupling, as NMR sees it, is C_Q = eQV_zz/h, where V_zz is the largest principal value in size of the electric field gradient at the nucleus, with the atoms at rest and no spin. η is that tensor's asymmetry, from 0 to 1, and near 1 the sign of C_Q means little. Q is 2.85783 for ²H, −25.58 for ¹⁷O, 772 for ¹¹⁵In, 107 for ⁷¹Ga and 122 for ⁶⁷Zn, in mb (Pyykkö, Mol. Phys. 116, 1328, 2018), the last good to 8%. The cores are frozen, so their polarisation is left out. The atoms described are any H, any hydroxyl's O, the nearest metal to any H on metal and, where electrons are trapped, the nearby metal or pair of metals whose spheres gain most s electrons in r²SCAN. Beside an H, those must also match the metals that hold the electrons in our DFT code. If that leaves no O or no metal, the most changed one is added, which is that within 4 Å whose 1s level the defect moves most, up or down. In, Ga and Zn count as bonded to O within 2.65, 2.35 and 2.5 Å, and to H within 2.45, 2.2 and 2.25, and H to O within 1.3. Against PySCF's r²SCAN with all electrons in 11 small molecules, the gradients at In, Ga and Zn were on average 10 to 12% too small with the usual potentials, and 2 to 4% with semicore ones, which free the next s and p shells. With either they were about 4% too small at O, and 3% too large at H. In four cells of amorphous InGaZnO₄, semicore potentials raised In's by 10%, Ga's by 9% and Zn's by 4%. No value here is corrected for that. In five defects' cells with the usual potentials, a cutoff of 600 eV or four k-points moved an element's in r²SCAN by under 1% on average. No larger cell was tried, and no second code has repeated a film. Against seven measured couplings of Zn, Ga and O in crystalline oxides and hydroxides, r²SCAN's median miss was 20%, which misses our bar of 15%, LAK's 20% and HSE06's 18%. r²SCAN's were 20 to 26% too small at three Ga, 43% at the one Zn, and up to 17% too large at three O. With semicore potentials, which we tried afterwards, its median miss was 18%. We found none at In or H, or in a film. Sites with no such form, which can be most of them, give no value. Two sites that lead to one form count once, and a quantity is over those that have it in all its methods. The methods share their atoms, so they can agree on a difference that is only the sample's scatter."], "members": [{"member": "In:Ga:Zn = 3:1:1, cooled at 10 K/ps", "note": "Over 32 values, with a standard error of about 0.007. In 3, the form lies over another that a wider search found at its site. In 5, the form leaves a lasting rearrangement of the film. In 1, the form relaxes to another structure in HSE06.", "r²SCAN": 0.243, "LAK": 0.242, "HSE06": 0.244}, {"member": "In:Ga:Zn = 2:2:1, cooled at 10 K/ps", "note": "Over 33 values, with a standard error of about 0.007. In 10, the form leaves a lasting rearrangement of the film. In 3, the form lies over another that a wider search found at its site.", "r²SCAN": 0.232, "LAK": 0.231, "HSE06": 0.233}], "agreement": {"margin": 0.01, "all methods": {"on_each_member's_sign": {"agree": 2, "disagree": 0}, "on_each_pair's_order": {"agree": 1, "disagree": 0}}, "LAK against r²SCAN": {"on_each_member's_sign": {"agree": 2, "disagree": 0}, "on_each_pair's_order": {"agree": 1, "disagree": 0}, "mean_difference": -0.001, "mean_absolute_difference_as_percent_of_the_mean_size": 0.4, "mean_absolute_difference_in_changes_between_members_as_percent_of_their_mean_size": 0.0}, "HSE06 against r²SCAN": {"on_each_member's_sign": {"agree": 2, "disagree": 0}, "on_each_pair's_order": {"agree": 1, "disagree": 0}, "mean_difference": 0.001, "mean_absolute_difference_as_percent_of_the_mean_size": 0.4, "mean_absolute_difference_in_changes_between_members_as_percent_of_their_mean_size": 0.0}}}, {"quantity": "the mean over a film of the size of ²H's C_Q at a hydroxyl's H at charge −1 (with two electrons trapped on metals), in MHz", "methods_and_checks": ["Plane-wave PAW DFT in VASP 6.6.1, with the potentials In_d, Ga_d_GW, Zn, O and H, at 450 eV, in a periodic amorphous cell of about 72 metal atoms, made self-consistent at the one k-point (¼, ¼, ¼). Each run begins with a rough one in PBEsol, which in a charged cell gives a BRMIX warning, as it starts from neutral atoms. Every run is a single point at a structure that r²SCAN relaxed in our DFT code, in a cell that a learned potential had quenched. A defect's structure is a minimum from a search about one site. It needn't be the lowest there, nor its charge the stable one. The cell has one defect for about 100 O, and a uniform background cancels any charge. Its O are matched to the perfect film's by the least movement, which also names any vacant site, and a distance from the defect is from the nearest of that site and its H. r²SCAN and LAK are meta-GGAs, and HSE06 is a screened hybrid. A quadrupole coupling, as NMR sees it, is C_Q = eQV_zz/h, where V_zz is the largest principal value in size of the electric field gradient at the nucleus, with the atoms at rest and no spin. η is that tensor's asymmetry, from 0 to 1, and near 1 the sign of C_Q means little. Q is 2.85783 for ²H, −25.58 for ¹⁷O, 772 for ¹¹⁵In, 107 for ⁷¹Ga and 122 for ⁶⁷Zn, in mb (Pyykkö, Mol. Phys. 116, 1328, 2018), the last good to 8%. The cores are frozen, so their polarisation is left out. The atoms described are any H, any hydroxyl's O, the nearest metal to any H on metal and, where electrons are trapped, the nearby metal or pair of metals whose spheres gain most s electrons in r²SCAN. Beside an H, those must also match the metals that hold the electrons in our DFT code. If that leaves no O or no metal, the most changed one is added, which is that within 4 Å whose 1s level the defect moves most, up or down. In, Ga and Zn count as bonded to O within 2.65, 2.35 and 2.5 Å, and to H within 2.45, 2.2 and 2.25, and H to O within 1.3. Against PySCF's r²SCAN with all electrons in 11 small molecules, the gradients at In, Ga and Zn were on average 10 to 12% too small with the usual potentials, and 2 to 4% with semicore ones, which free the next s and p shells. With either they were about 4% too small at O, and 3% too large at H. In four cells of amorphous InGaZnO₄, semicore potentials raised In's by 10%, Ga's by 9% and Zn's by 4%. No value here is corrected for that. In five defects' cells with the usual potentials, a cutoff of 600 eV or four k-points moved an element's in r²SCAN by under 1% on average. No larger cell was tried, and no second code has repeated a film. Against seven measured couplings of Zn, Ga and O in crystalline oxides and hydroxides, r²SCAN's median miss was 20%, which misses our bar of 15%, LAK's 20% and HSE06's 18%. r²SCAN's were 20 to 26% too small at three Ga, 43% at the one Zn, and up to 17% too large at three O. With semicore potentials, which we tried afterwards, its median miss was 18%. We found none at In or H, or in a film. Sites with no such form, which can be most of them, give no value. Two sites that lead to one form count once, and a quantity is over those that have it in all its methods. The methods share their atoms, so they can agree on a difference that is only the sample's scatter."], "members": [{"member": "In:Ga:Zn = 3:1:1, cooled at 10 K/ps", "note": "Over 33 values, with a standard error of about 0.007. In 33, the form is of a sort that in HSE06 is almost never as stable as charge +1, except in Ga-rich films with no In. In 19, the form is shallow in r²SCAN, and may ionise in a larger cell. In 18, the form leaves a lasting rearrangement of the film. In 9, the form lies over another that a wider search found at its site. In 1, the form relaxes to another structure in HSE06.", "r²SCAN": 0.24, "LAK": 0.239, "HSE06": 0.241}, {"member": "In:Ga:Zn = 2:2:1, cooled at 10 K/ps", "note": "Over 33 values, with a standard error of about 0.008. In 10, the form is shallow in r²SCAN, and may ionise in a larger cell. In 33, the form is of a sort that in HSE06 is almost never as stable as charge +1, except in Ga-rich films with no In. In 14, the form leaves a lasting rearrangement of the film. In 7, the form lies over another that a wider search found at its site. In 4, the form relaxes to another structure in HSE06.", "r²SCAN": 0.238, "LAK": 0.236, "HSE06": 0.239}], "agreement": {"margin": 0.011, "all methods": {"on_each_member's_sign": {"agree": 2, "disagree": 0}, "on_each_pair's_order": {"agree": 0, "disagree": 0, "too_close_to_tell": 1}}, "LAK against r²SCAN": {"on_each_member's_sign": {"agree": 2, "disagree": 0}, "on_each_pair's_order": {"agree": 0, "disagree": 0, "too_close_to_tell": 1}, "mean_difference": -0.0015, "mean_absolute_difference_as_percent_of_the_mean_size": 0.6, "mean_absolute_difference_in_changes_between_members_as_percent_of_their_mean_size": null}, "HSE06 against r²SCAN": {"on_each_member's_sign": {"agree": 2, "disagree": 0}, "on_each_pair's_order": {"agree": 0, "disagree": 0, "too_close_to_tell": 1}, "mean_difference": 0.001, "mean_absolute_difference_as_percent_of_the_mean_size": 0.4, "mean_absolute_difference_in_changes_between_members_as_percent_of_their_mean_size": null}}}, {"quantity": "the mean over a film of the size of ²H's C_Q at an H on metal at charge −1, in MHz", "methods_and_checks": ["Plane-wave PAW DFT in VASP 6.6.1, with the potentials In_d, Ga_d_GW, Zn, O and H, at 450 eV, in a periodic amorphous cell of about 72 metal atoms, made self-consistent at the one k-point (¼, ¼, ¼). Each run begins with a rough one in PBEsol, which in a charged cell gives a BRMIX warning, as it starts from neutral atoms. Every run is a single point at a structure that r²SCAN relaxed in our DFT code, in a cell that a learned potential had quenched. A defect's structure is a minimum from a search about one site. It needn't be the lowest there, nor its charge the stable one. The cell has one defect for about 100 O, and a uniform background cancels any charge. Its O are matched to the perfect film's by the least movement, which also names any vacant site, and a distance from the defect is from the nearest of that site and its H. r²SCAN and LAK are meta-GGAs, and HSE06 is a screened hybrid. A quadrupole coupling, as NMR sees it, is C_Q = eQV_zz/h, where V_zz is the largest principal value in size of the electric field gradient at the nucleus, with the atoms at rest and no spin. η is that tensor's asymmetry, from 0 to 1, and near 1 the sign of C_Q means little. Q is 2.85783 for ²H, −25.58 for ¹⁷O, 772 for ¹¹⁵In, 107 for ⁷¹Ga and 122 for ⁶⁷Zn, in mb (Pyykkö, Mol. Phys. 116, 1328, 2018), the last good to 8%. The cores are frozen, so their polarisation is left out. The atoms described are any H, any hydroxyl's O, the nearest metal to any H on metal and, where electrons are trapped, the nearby metal or pair of metals whose spheres gain most s electrons in r²SCAN. Beside an H, those must also match the metals that hold the electrons in our DFT code. If that leaves no O or no metal, the most changed one is added, which is that within 4 Å whose 1s level the defect moves most, up or down. In, Ga and Zn count as bonded to O within 2.65, 2.35 and 2.5 Å, and to H within 2.45, 2.2 and 2.25, and H to O within 1.3. Against PySCF's r²SCAN with all electrons in 11 small molecules, the gradients at In, Ga and Zn were on average 10 to 12% too small with the usual potentials, and 2 to 4% with semicore ones, which free the next s and p shells. With either they were about 4% too small at O, and 3% too large at H. In four cells of amorphous InGaZnO₄, semicore potentials raised In's by 10%, Ga's by 9% and Zn's by 4%. No value here is corrected for that. In five defects' cells with the usual potentials, a cutoff of 600 eV or four k-points moved an element's in r²SCAN by under 1% on average. No larger cell was tried, and no second code has repeated a film. Against seven measured couplings of Zn, Ga and O in crystalline oxides and hydroxides, r²SCAN's median miss was 20%, which misses our bar of 15%, LAK's 20% and HSE06's 18%. r²SCAN's were 20 to 26% too small at three Ga, 43% at the one Zn, and up to 17% too large at three O. With semicore potentials, which we tried afterwards, its median miss was 18%. We found none at In or H, or in a film. Sites with no such form, which can be most of them, give no value. Two sites that lead to one form count once, and a quantity is over those that have it in all its methods. The methods share their atoms, so they can agree on a difference that is only the sample's scatter."], "members": [{"member": "In:Ga:Zn = 3:1:1, cooled at 10 K/ps", "note": "Over 32 values, with a standard error of about 0.003. In 12, the form leaves a lasting rearrangement of the film. In 32, the form is of a sort that usually isn't the lowest at this charge. In 1, the form lies over another that a wider search found at its site. In 1, the form relaxes to another structure in HSE06."}, {"member": "In:Ga:Zn = 2:2:1, cooled at 10 K/ps", "note": "Over 32 values, with a standard error of about 0.003. In 32, the form is of a sort that usually isn't the lowest at this charge. In 12, the form leaves a lasting rearrangement of the film. In 1, the form relaxes to another structure in HSE06."}]}, {"quantity": "the mean over a film of the size of ¹¹⁵In's C_Q at a metal with a share of the trapped electrons at charge −1 (with two electrons trapped on metals), in MHz", "methods_and_checks": ["Plane-wave PAW DFT in VASP 6.6.1, with the potentials In_d, Ga_d_GW, Zn, O and H, at 450 eV, in a periodic amorphous cell of about 72 metal atoms, made self-consistent at the one k-point (¼, ¼, ¼). Each run begins with a rough one in PBEsol, which in a charged cell gives a BRMIX warning, as it starts from neutral atoms. Every run is a single point at a structure that r²SCAN relaxed in our DFT code, in a cell that a learned potential had quenched. A defect's structure is a minimum from a search about one site. It needn't be the lowest there, nor its charge the stable one. The cell has one defect for about 100 O, and a uniform background cancels any charge. Its O are matched to the perfect film's by the least movement, which also names any vacant site, and a distance from the defect is from the nearest of that site and its H. r²SCAN and LAK are meta-GGAs, and HSE06 is a screened hybrid. A quadrupole coupling, as NMR sees it, is C_Q = eQV_zz/h, where V_zz is the largest principal value in size of the electric field gradient at the nucleus, with the atoms at rest and no spin. η is that tensor's asymmetry, from 0 to 1, and near 1 the sign of C_Q means little. Q is 2.85783 for ²H, −25.58 for ¹⁷O, 772 for ¹¹⁵In, 107 for ⁷¹Ga and 122 for ⁶⁷Zn, in mb (Pyykkö, Mol. Phys. 116, 1328, 2018), the last good to 8%. The cores are frozen, so their polarisation is left out. The atoms described are any H, any hydroxyl's O, the nearest metal to any H on metal and, where electrons are trapped, the nearby metal or pair of metals whose spheres gain most s electrons in r²SCAN. Beside an H, those must also match the metals that hold the electrons in our DFT code. If that leaves no O or no metal, the most changed one is added, which is that within 4 Å whose 1s level the defect moves most, up or down. In, Ga and Zn count as bonded to O within 2.65, 2.35 and 2.5 Å, and to H within 2.45, 2.2 and 2.25, and H to O within 1.3. Against PySCF's r²SCAN with all electrons in 11 small molecules, the gradients at In, Ga and Zn were on average 10 to 12% too small with the usual potentials, and 2 to 4% with semicore ones, which free the next s and p shells. With either they were about 4% too small at O, and 3% too large at H. In four cells of amorphous InGaZnO₄, semicore potentials raised In's by 10%, Ga's by 9% and Zn's by 4%. No value here is corrected for that. In five defects' cells with the usual potentials, a cutoff of 600 eV or four k-points moved an element's in r²SCAN by under 1% on average. No larger cell was tried, and no second code has repeated a film. Against seven measured couplings of Zn, Ga and O in crystalline oxides and hydroxides, r²SCAN's median miss was 20%, which misses our bar of 15%, LAK's 20% and HSE06's 18%. r²SCAN's were 20 to 26% too small at three Ga, 43% at the one Zn, and up to 17% too large at three O. With semicore potentials, which we tried afterwards, its median miss was 18%. We found none at In or H, or in a film. Sites with no such form, which can be most of them, give no value. Two sites that lead to one form count once, and a quantity is over those that have it in all its methods. The methods share their atoms, so they can agree on a difference that is only the sample's scatter."], "members": [{"member": "In:Ga:Zn = 3:1:1, cooled at 10 K/ps", "note": "Over 38 values, with a standard error of about 16. In 38, the form is of a sort that in HSE06 is almost never as stable as charge +1, except in Ga-rich films with no In. In 20, the form is shallow in r²SCAN, and may ionise in a larger cell. In 22, the form leaves a lasting rearrangement of the film. In 11, the form lies over another that a wider search found at its site. In 1, the form relaxes to another structure in HSE06.", "LAK": 281.0, "HSE06": 290.0}, {"member": "In:Ga:Zn = 2:2:1, cooled at 10 K/ps", "note": "Over 40 values, with a standard error of about 14. In 13, the form is shallow in r²SCAN, and may ionise in a larger cell. In 40, the form is of a sort that in HSE06 is almost never as stable as charge +1, except in Ga-rich films with no In. In 15, the form leaves a lasting rearrangement of the film. In 9, the form lies over another that a wider search found at its site. In 5, the form relaxes to another structure in HSE06.", "r²SCAN": 264.0, "LAK": 273.0, "HSE06": 282.0}]}, {"quantity": "the mean over a film of the size of ¹¹⁵In's C_Q at the most changed metal within 4 Å at charge +1, in MHz", "methods_and_checks": ["Plane-wave PAW DFT in VASP 6.6.1, with the potentials In_d, Ga_d_GW, Zn, O and H, at 450 eV, in a periodic amorphous cell of about 72 metal atoms, made self-consistent at the one k-point (¼, ¼, ¼). Each run begins with a rough one in PBEsol, which in a charged cell gives a BRMIX warning, as it starts from neutral atoms. Every run is a single point at a structure that r²SCAN relaxed in our DFT code, in a cell that a learned potential had quenched. A defect's structure is a minimum from a search about one site. It needn't be the lowest there, nor its charge the stable one. The cell has one defect for about 100 O, and a uniform background cancels any charge. Its O are matched to the perfect film's by the least movement, which also names any vacant site, and a distance from the defect is from the nearest of that site and its H. r²SCAN and LAK are meta-GGAs, and HSE06 is a screened hybrid. A quadrupole coupling, as NMR sees it, is C_Q = eQV_zz/h, where V_zz is the largest principal value in size of the electric field gradient at the nucleus, with the atoms at rest and no spin. η is that tensor's asymmetry, from 0 to 1, and near 1 the sign of C_Q means little. Q is 2.85783 for ²H, −25.58 for ¹⁷O, 772 for ¹¹⁵In, 107 for ⁷¹Ga and 122 for ⁶⁷Zn, in mb (Pyykkö, Mol. Phys. 116, 1328, 2018), the last good to 8%. The cores are frozen, so their polarisation is left out. The atoms described are any H, any hydroxyl's O, the nearest metal to any H on metal and, where electrons are trapped, the nearby metal or pair of metals whose spheres gain most s electrons in r²SCAN. Beside an H, those must also match the metals that hold the electrons in our DFT code. If that leaves no O or no metal, the most changed one is added, which is that within 4 Å whose 1s level the defect moves most, up or down. In, Ga and Zn count as bonded to O within 2.65, 2.35 and 2.5 Å, and to H within 2.45, 2.2 and 2.25, and H to O within 1.3. Against PySCF's r²SCAN with all electrons in 11 small molecules, the gradients at In, Ga and Zn were on average 10 to 12% too small with the usual potentials, and 2 to 4% with semicore ones, which free the next s and p shells. With either they were about 4% too small at O, and 3% too large at H. In four cells of amorphous InGaZnO₄, semicore potentials raised In's by 10%, Ga's by 9% and Zn's by 4%. No value here is corrected for that. In five defects' cells with the usual potentials, a cutoff of 600 eV or four k-points moved an element's in r²SCAN by under 1% on average. No larger cell was tried, and no second code has repeated a film. Against seven measured couplings of Zn, Ga and O in crystalline oxides and hydroxides, r²SCAN's median miss was 20%, which misses our bar of 15%, LAK's 20% and HSE06's 18%. r²SCAN's were 20 to 26% too small at three Ga, 43% at the one Zn, and up to 17% too large at three O. With semicore potentials, which we tried afterwards, its median miss was 18%. We found none at In or H, or in a film. Sites with no such form, which can be most of them, give no value. Two sites that lead to one form count once, and a quantity is over those that have it in all its methods. The methods share their atoms, so they can agree on a difference that is only the sample's scatter."], "members": [{"member": "In:Ga:Zn = 3:1:1, cooled at 10 K/ps", "note": "Over 22 values, with a standard error of about 14. In 4, the form leaves a lasting rearrangement of the film. In 1, the form lies over another that a wider search found at its site. In 1, the form relaxes to another structure in HSE06.", "r²SCAN": 226.0, "LAK": 224.0, "HSE06": 238.0}, {"member": "In:Ga:Zn = 2:2:1, cooled at 10 K/ps", "note": "Over 11 values, with a standard error of about 29. In 5, the form leaves a lasting rearrangement of the film. In 3, the form lies over another that a wider search found at its site.", "r²SCAN": 242.0, "LAK": 240.0, "HSE06": 256.0}], "agreement": {"margin": 41.0, "all methods": {"on_each_member's_sign": {"agree": 2, "disagree": 0}, "on_each_pair's_order": {"agree": 0, "disagree": 0, "too_close_to_tell": 1}}, "LAK against r²SCAN": {"on_each_member's_sign": {"agree": 2, "disagree": 0}, "on_each_pair's_order": {"agree": 0, "disagree": 0, "too_close_to_tell": 1}, "mean_difference": -2.0, "mean_absolute_difference_as_percent_of_the_mean_size": 0.9, "mean_absolute_difference_in_changes_between_members_as_percent_of_their_mean_size": null}, "HSE06 against r²SCAN": {"on_each_member's_sign": {"agree": 2, "disagree": 0}, "on_each_pair's_order": {"agree": 0, "disagree": 0, "too_close_to_tell": 1}, "mean_difference": 13.0, "mean_absolute_difference_as_percent_of_the_mean_size": 5.6, "mean_absolute_difference_in_changes_between_members_as_percent_of_their_mean_size": null}}}, {"quantity": "the mean over a film of the size of ¹¹⁵In's C_Q at the nearest metal to an H on metal at charge −1, in MHz", "methods_and_checks": ["Plane-wave PAW DFT in VASP 6.6.1, with the potentials In_d, Ga_d_GW, Zn, O and H, at 450 eV, in a periodic amorphous cell of about 72 metal atoms, made self-consistent at the one k-point (¼, ¼, ¼). Each run begins with a rough one in PBEsol, which in a charged cell gives a BRMIX warning, as it starts from neutral atoms. Every run is a single point at a structure that r²SCAN relaxed in our DFT code, in a cell that a learned potential had quenched. A defect's structure is a minimum from a search about one site. It needn't be the lowest there, nor its charge the stable one. The cell has one defect for about 100 O, and a uniform background cancels any charge. Its O are matched to the perfect film's by the least movement, which also names any vacant site, and a distance from the defect is from the nearest of that site and its H. r²SCAN and LAK are meta-GGAs, and HSE06 is a screened hybrid. A quadrupole coupling, as NMR sees it, is C_Q = eQV_zz/h, where V_zz is the largest principal value in size of the electric field gradient at the nucleus, with the atoms at rest and no spin. η is that tensor's asymmetry, from 0 to 1, and near 1 the sign of C_Q means little. Q is 2.85783 for ²H, −25.58 for ¹⁷O, 772 for ¹¹⁵In, 107 for ⁷¹Ga and 122 for ⁶⁷Zn, in mb (Pyykkö, Mol. Phys. 116, 1328, 2018), the last good to 8%. The cores are frozen, so their polarisation is left out. The atoms described are any H, any hydroxyl's O, the nearest metal to any H on metal and, where electrons are trapped, the nearby metal or pair of metals whose spheres gain most s electrons in r²SCAN. Beside an H, those must also match the metals that hold the electrons in our DFT code. If that leaves no O or no metal, the most changed one is added, which is that within 4 Å whose 1s level the defect moves most, up or down. In, Ga and Zn count as bonded to O within 2.65, 2.35 and 2.5 Å, and to H within 2.45, 2.2 and 2.25, and H to O within 1.3. Against PySCF's r²SCAN with all electrons in 11 small molecules, the gradients at In, Ga and Zn were on average 10 to 12% too small with the usual potentials, and 2 to 4% with semicore ones, which free the next s and p shells. With either they were about 4% too small at O, and 3% too large at H. In four cells of amorphous InGaZnO₄, semicore potentials raised In's by 10%, Ga's by 9% and Zn's by 4%. No value here is corrected for that. In five defects' cells with the usual potentials, a cutoff of 600 eV or four k-points moved an element's in r²SCAN by under 1% on average. No larger cell was tried, and no second code has repeated a film. Against seven measured couplings of Zn, Ga and O in crystalline oxides and hydroxides, r²SCAN's median miss was 20%, which misses our bar of 15%, LAK's 20% and HSE06's 18%. r²SCAN's were 20 to 26% too small at three Ga, 43% at the one Zn, and up to 17% too large at three O. With semicore potentials, which we tried afterwards, its median miss was 18%. We found none at In or H, or in a film. Sites with no such form, which can be most of them, give no value. Two sites that lead to one form count once, and a quantity is over those that have it in all its methods. The methods share their atoms, so they can agree on a difference that is only the sample's scatter."], "members": [{"member": "In:Ga:Zn = 3:1:1, cooled at 10 K/ps", "note": "Over 18 values, with a standard error of about 19. In 8, the form leaves a lasting rearrangement of the film. In 18, the form is of a sort that usually isn't the lowest at this charge. In 1, the form relaxes to another structure in HSE06."}, {"member": "In:Ga:Zn = 2:2:1, cooled at 10 K/ps", "note": "Over 15 values, with a standard error of about 35. In 15, the form is of a sort that usually isn't the lowest at this charge. In 5, the form leaves a lasting rearrangement of the film. In 1, the form relaxes to another structure in HSE06."}]}, {"quantity": "the mean over a film of the size of ¹⁷O's C_Q at a hydroxyl's O at charge +1, in MHz", "methods_and_checks": ["Plane-wave PAW DFT in VASP 6.6.1, with the potentials In_d, Ga_d_GW, Zn, O and H, at 450 eV, in a periodic amorphous cell of about 72 metal atoms, made self-consistent at the one k-point (¼, ¼, ¼). Each run begins with a rough one in PBEsol, which in a charged cell gives a BRMIX warning, as it starts from neutral atoms. Every run is a single point at a structure that r²SCAN relaxed in our DFT code, in a cell that a learned potential had quenched. A defect's structure is a minimum from a search about one site. It needn't be the lowest there, nor its charge the stable one. The cell has one defect for about 100 O, and a uniform background cancels any charge. Its O are matched to the perfect film's by the least movement, which also names any vacant site, and a distance from the defect is from the nearest of that site and its H. r²SCAN and LAK are meta-GGAs, and HSE06 is a screened hybrid. A quadrupole coupling, as NMR sees it, is C_Q = eQV_zz/h, where V_zz is the largest principal value in size of the electric field gradient at the nucleus, with the atoms at rest and no spin. η is that tensor's asymmetry, from 0 to 1, and near 1 the sign of C_Q means little. Q is 2.85783 for ²H, −25.58 for ¹⁷O, 772 for ¹¹⁵In, 107 for ⁷¹Ga and 122 for ⁶⁷Zn, in mb (Pyykkö, Mol. Phys. 116, 1328, 2018), the last good to 8%. The cores are frozen, so their polarisation is left out. The atoms described are any H, any hydroxyl's O, the nearest metal to any H on metal and, where electrons are trapped, the nearby metal or pair of metals whose spheres gain most s electrons in r²SCAN. Beside an H, those must also match the metals that hold the electrons in our DFT code. If that leaves no O or no metal, the most changed one is added, which is that within 4 Å whose 1s level the defect moves most, up or down. In, Ga and Zn count as bonded to O within 2.65, 2.35 and 2.5 Å, and to H within 2.45, 2.2 and 2.25, and H to O within 1.3. Against PySCF's r²SCAN with all electrons in 11 small molecules, the gradients at In, Ga and Zn were on average 10 to 12% too small with the usual potentials, and 2 to 4% with semicore ones, which free the next s and p shells. With either they were about 4% too small at O, and 3% too large at H. In four cells of amorphous InGaZnO₄, semicore potentials raised In's by 10%, Ga's by 9% and Zn's by 4%. No value here is corrected for that. In five defects' cells with the usual potentials, a cutoff of 600 eV or four k-points moved an element's in r²SCAN by under 1% on average. No larger cell was tried, and no second code has repeated a film. Against seven measured couplings of Zn, Ga and O in crystalline oxides and hydroxides, r²SCAN's median miss was 20%, which misses our bar of 15%, LAK's 20% and HSE06's 18%. r²SCAN's were 20 to 26% too small at three Ga, 43% at the one Zn, and up to 17% too large at three O. With semicore potentials, which we tried afterwards, its median miss was 18%. We found none at In or H, or in a film. Sites with no such form, which can be most of them, give no value. Two sites that lead to one form count once, and a quantity is over those that have it in all its methods. The methods share their atoms, so they can agree on a difference that is only the sample's scatter."], "members": [{"member": "In:Ga:Zn = 3:1:1, cooled at 10 K/ps", "note": "Over 32 values, with a standard error of about 0.17. In 3, the form lies over another that a wider search found at its site. In 5, the form leaves a lasting rearrangement of the film. In 1, the form relaxes to another structure in HSE06.", "r²SCAN": 5.37, "LAK": 5.62, "HSE06": 5.39}, {"member": "In:Ga:Zn = 2:2:1, cooled at 10 K/ps", "note": "Over 33 values, with a standard error of about 0.16. In 10, the form leaves a lasting rearrangement of the film. In 3, the form lies over another that a wider search found at its site.", "r²SCAN": 5.52, "LAK": 5.63, "HSE06": 5.6}], "agreement": {"margin": 0.23, "all methods": {"on_each_member's_sign": {"agree": 2, "disagree": 0}, "on_each_pair's_order": {"agree": 0, "disagree": 0, "too_close_to_tell": 1}}, "LAK against r²SCAN": {"on_each_member's_sign": {"agree": 2, "disagree": 0}, "on_each_pair's_order": {"agree": 0, "disagree": 0, "too_close_to_tell": 1}, "mean_difference": 0.18, "mean_absolute_difference_as_percent_of_the_mean_size": 3.3, "mean_absolute_difference_in_changes_between_members_as_percent_of_their_mean_size": null}, "HSE06 against r²SCAN": {"on_each_member's_sign": {"agree": 2, "disagree": 0}, "on_each_pair's_order": {"agree": 0, "disagree": 0, "too_close_to_tell": 1}, "mean_difference": 0.05, "mean_absolute_difference_as_percent_of_the_mean_size": 0.9, "mean_absolute_difference_in_changes_between_members_as_percent_of_their_mean_size": null}}}, {"quantity": "the mean over a film of the size of ¹⁷O's C_Q at a hydroxyl's O at charge −1 (with two electrons trapped on metals), in MHz", "methods_and_checks": ["Plane-wave PAW DFT in VASP 6.6.1, with the potentials In_d, Ga_d_GW, Zn, O and H, at 450 eV, in a periodic amorphous cell of about 72 metal atoms, made self-consistent at the one k-point (¼, ¼, ¼). Each run begins with a rough one in PBEsol, which in a charged cell gives a BRMIX warning, as it starts from neutral atoms. Every run is a single point at a structure that r²SCAN relaxed in our DFT code, in a cell that a learned potential had quenched. A defect's structure is a minimum from a search about one site. It needn't be the lowest there, nor its charge the stable one. The cell has one defect for about 100 O, and a uniform background cancels any charge. Its O are matched to the perfect film's by the least movement, which also names any vacant site, and a distance from the defect is from the nearest of that site and its H. r²SCAN and LAK are meta-GGAs, and HSE06 is a screened hybrid. A quadrupole coupling, as NMR sees it, is C_Q = eQV_zz/h, where V_zz is the largest principal value in size of the electric field gradient at the nucleus, with the atoms at rest and no spin. η is that tensor's asymmetry, from 0 to 1, and near 1 the sign of C_Q means little. Q is 2.85783 for ²H, −25.58 for ¹⁷O, 772 for ¹¹⁵In, 107 for ⁷¹Ga and 122 for ⁶⁷Zn, in mb (Pyykkö, Mol. Phys. 116, 1328, 2018), the last good to 8%. The cores are frozen, so their polarisation is left out. The atoms described are any H, any hydroxyl's O, the nearest metal to any H on metal and, where electrons are trapped, the nearby metal or pair of metals whose spheres gain most s electrons in r²SCAN. Beside an H, those must also match the metals that hold the electrons in our DFT code. If that leaves no O or no metal, the most changed one is added, which is that within 4 Å whose 1s level the defect moves most, up or down. In, Ga and Zn count as bonded to O within 2.65, 2.35 and 2.5 Å, and to H within 2.45, 2.2 and 2.25, and H to O within 1.3. Against PySCF's r²SCAN with all electrons in 11 small molecules, the gradients at In, Ga and Zn were on average 10 to 12% too small with the usual potentials, and 2 to 4% with semicore ones, which free the next s and p shells. With either they were about 4% too small at O, and 3% too large at H. In four cells of amorphous InGaZnO₄, semicore potentials raised In's by 10%, Ga's by 9% and Zn's by 4%. No value here is corrected for that. In five defects' cells with the usual potentials, a cutoff of 600 eV or four k-points moved an element's in r²SCAN by under 1% on average. No larger cell was tried, and no second code has repeated a film. Against seven measured couplings of Zn, Ga and O in crystalline oxides and hydroxides, r²SCAN's median miss was 20%, which misses our bar of 15%, LAK's 20% and HSE06's 18%. r²SCAN's were 20 to 26% too small at three Ga, 43% at the one Zn, and up to 17% too large at three O. With semicore potentials, which we tried afterwards, its median miss was 18%. We found none at In or H, or in a film. Sites with no such form, which can be most of them, give no value. Two sites that lead to one form count once, and a quantity is over those that have it in all its methods. The methods share their atoms, so they can agree on a difference that is only the sample's scatter."], "members": [{"member": "In:Ga:Zn = 3:1:1, cooled at 10 K/ps", "note": "Over 33 values, with a standard error of about 0.21. In 33, the form is of a sort that in HSE06 is almost never as stable as charge +1, except in Ga-rich films with no In. In 19, the form is shallow in r²SCAN, and may ionise in a larger cell. In 18, the form leaves a lasting rearrangement of the film. In 9, the form lies over another that a wider search found at its site. In 1, the form relaxes to another structure in HSE06.", "r²SCAN": 5.47, "LAK": 5.69, "HSE06": 5.52}, {"member": "In:Ga:Zn = 2:2:1, cooled at 10 K/ps", "note": "Over 33 values, with a standard error of about 0.19. In 10, the form is shallow in r²SCAN, and may ionise in a larger cell. In 33, the form is of a sort that in HSE06 is almost never as stable as charge +1, except in Ga-rich films with no In. In 14, the form leaves a lasting rearrangement of the film. In 7, the form lies over another that a wider search found at its site. In 4, the form relaxes to another structure in HSE06.", "r²SCAN": 5.38, "LAK": 5.57, "HSE06": 5.44}], "agreement": {"margin": 0.3, "all methods": {"on_each_member's_sign": {"agree": 2, "disagree": 0}, "on_each_pair's_order": {"agree": 0, "disagree": 0, "too_close_to_tell": 1}}, "LAK against r²SCAN": {"on_each_member's_sign": {"agree": 2, "disagree": 0}, "on_each_pair's_order": {"agree": 0, "disagree": 0, "too_close_to_tell": 1}, "mean_difference": 0.205, "mean_absolute_difference_as_percent_of_the_mean_size": 3.8, "mean_absolute_difference_in_changes_between_members_as_percent_of_their_mean_size": null}, "HSE06 against r²SCAN": {"on_each_member's_sign": {"agree": 2, "disagree": 0}, "on_each_pair's_order": {"agree": 0, "disagree": 0, "too_close_to_tell": 1}, "mean_absolute_difference_as_percent_of_the_mean_size": 1.0, "mean_absolute_difference_in_changes_between_members_as_percent_of_their_mean_size": null}}}, {"quantity": "the mean over a film of the size of ¹⁷O's C_Q at the most changed O within 4 Å at charge −1, in MHz", "methods_and_checks": ["Plane-wave PAW DFT in VASP 6.6.1, with the potentials In_d, Ga_d_GW, Zn, O and H, at 450 eV, in a periodic amorphous cell of about 72 metal atoms, made self-consistent at the one k-point (¼, ¼, ¼). Each run begins with a rough one in PBEsol, which in a charged cell gives a BRMIX warning, as it starts from neutral atoms. Every run is a single point at a structure that r²SCAN relaxed in our DFT code, in a cell that a learned potential had quenched. A defect's structure is a minimum from a search about one site. It needn't be the lowest there, nor its charge the stable one. The cell has one defect for about 100 O, and a uniform background cancels any charge. Its O are matched to the perfect film's by the least movement, which also names any vacant site, and a distance from the defect is from the nearest of that site and its H. r²SCAN and LAK are meta-GGAs, and HSE06 is a screened hybrid. A quadrupole coupling, as NMR sees it, is C_Q = eQV_zz/h, where V_zz is the largest principal value in size of the electric field gradient at the nucleus, with the atoms at rest and no spin. η is that tensor's asymmetry, from 0 to 1, and near 1 the sign of C_Q means little. Q is 2.85783 for ²H, −25.58 for ¹⁷O, 772 for ¹¹⁵In, 107 for ⁷¹Ga and 122 for ⁶⁷Zn, in mb (Pyykkö, Mol. Phys. 116, 1328, 2018), the last good to 8%. The cores are frozen, so their polarisation is left out. The atoms described are any H, any hydroxyl's O, the nearest metal to any H on metal and, where electrons are trapped, the nearby metal or pair of metals whose spheres gain most s electrons in r²SCAN. Beside an H, those must also match the metals that hold the electrons in our DFT code. If that leaves no O or no metal, the most changed one is added, which is that within 4 Å whose 1s level the defect moves most, up or down. In, Ga and Zn count as bonded to O within 2.65, 2.35 and 2.5 Å, and to H within 2.45, 2.2 and 2.25, and H to O within 1.3. Against PySCF's r²SCAN with all electrons in 11 small molecules, the gradients at In, Ga and Zn were on average 10 to 12% too small with the usual potentials, and 2 to 4% with semicore ones, which free the next s and p shells. With either they were about 4% too small at O, and 3% too large at H. In four cells of amorphous InGaZnO₄, semicore potentials raised In's by 10%, Ga's by 9% and Zn's by 4%. No value here is corrected for that. In five defects' cells with the usual potentials, a cutoff of 600 eV or four k-points moved an element's in r²SCAN by under 1% on average. No larger cell was tried, and no second code has repeated a film. Against seven measured couplings of Zn, Ga and O in crystalline oxides and hydroxides, r²SCAN's median miss was 20%, which misses our bar of 15%, LAK's 20% and HSE06's 18%. r²SCAN's were 20 to 26% too small at three Ga, 43% at the one Zn, and up to 17% too large at three O. With semicore potentials, which we tried afterwards, its median miss was 18%. We found none at In or H, or in a film. Sites with no such form, which can be most of them, give no value. Two sites that lead to one form count once, and a quantity is over those that have it in all its methods. The methods share their atoms, so they can agree on a difference that is only the sample's scatter."], "members": [{"member": "In:Ga:Zn = 3:1:1, cooled at 10 K/ps", "note": "Over 32 values, with a standard error of about 0.19. In 12, the form leaves a lasting rearrangement of the film. In 32, the form is of a sort that usually isn't the lowest at this charge. In 1, the form lies over another that a wider search found at its site. In 1, the form relaxes to another structure in HSE06."}, {"member": "In:Ga:Zn = 2:2:1, cooled at 10 K/ps", "note": "Over 32 values, with a standard error of about 0.25. In 32, the form is of a sort that usually isn't the lowest at this charge. In 12, the form leaves a lasting rearrangement of the film. In 1, the form relaxes to another structure in HSE06."}]}, {"quantity": "the mean over a film of the size of ⁶⁷Zn's C_Q at a metal with a share of the trapped electrons at charge −1 (with two electrons trapped on metals), in MHz", "methods_and_checks": ["Plane-wave PAW DFT in VASP 6.6.1, with the potentials In_d, Ga_d_GW, Zn, O and H, at 450 eV, in a periodic amorphous cell of about 72 metal atoms, made self-consistent at the one k-point (¼, ¼, ¼). Each run begins with a rough one in PBEsol, which in a charged cell gives a BRMIX warning, as it starts from neutral atoms. Every run is a single point at a structure that r²SCAN relaxed in our DFT code, in a cell that a learned potential had quenched. A defect's structure is a minimum from a search about one site. It needn't be the lowest there, nor its charge the stable one. The cell has one defect for about 100 O, and a uniform background cancels any charge. Its O are matched to the perfect film's by the least movement, which also names any vacant site, and a distance from the defect is from the nearest of that site and its H. r²SCAN and LAK are meta-GGAs, and HSE06 is a screened hybrid. A quadrupole coupling, as NMR sees it, is C_Q = eQV_zz/h, where V_zz is the largest principal value in size of the electric field gradient at the nucleus, with the atoms at rest and no spin. η is that tensor's asymmetry, from 0 to 1, and near 1 the sign of C_Q means little. Q is 2.85783 for ²H, −25.58 for ¹⁷O, 772 for ¹¹⁵In, 107 for ⁷¹Ga and 122 for ⁶⁷Zn, in mb (Pyykkö, Mol. Phys. 116, 1328, 2018), the last good to 8%. The cores are frozen, so their polarisation is left out. The atoms described are any H, any hydroxyl's O, the nearest metal to any H on metal and, where electrons are trapped, the nearby metal or pair of metals whose spheres gain most s electrons in r²SCAN. Beside an H, those must also match the metals that hold the electrons in our DFT code. If that leaves no O or no metal, the most changed one is added, which is that within 4 Å whose 1s level the defect moves most, up or down. In, Ga and Zn count as bonded to O within 2.65, 2.35 and 2.5 Å, and to H within 2.45, 2.2 and 2.25, and H to O within 1.3. Against PySCF's r²SCAN with all electrons in 11 small molecules, the gradients at In, Ga and Zn were on average 10 to 12% too small with the usual potentials, and 2 to 4% with semicore ones, which free the next s and p shells. With either they were about 4% too small at O, and 3% too large at H. In four cells of amorphous InGaZnO₄, semicore potentials raised In's by 10%, Ga's by 9% and Zn's by 4%. No value here is corrected for that. In five defects' cells with the usual potentials, a cutoff of 600 eV or four k-points moved an element's in r²SCAN by under 1% on average. No larger cell was tried, and no second code has repeated a film. Against seven measured couplings of Zn, Ga and O in crystalline oxides and hydroxides, r²SCAN's median miss was 20%, which misses our bar of 15%, LAK's 20% and HSE06's 18%. r²SCAN's were 20 to 26% too small at three Ga, 43% at the one Zn, and up to 17% too large at three O. With semicore potentials, which we tried afterwards, its median miss was 18%. We found none at In or H, or in a film. Sites with no such form, which can be most of them, give no value. Two sites that lead to one form count once, and a quantity is over those that have it in all its methods. The methods share their atoms, so they can agree on a difference that is only the sample's scatter."], "members": [{"member": "In:Ga:Zn = 3:1:1, cooled at 10 K/ps", "note": "Over 8 values, with a standard error of about 2.8. In 6, the form is shallow in r²SCAN, and may ionise in a larger cell. In 8, the form is of a sort that in HSE06 is almost never as stable as charge +1, except in Ga-rich films with no In. In 2, the form lies over another that a wider search found at its site. In 1, the form relaxes to another structure in HSE06. In 3, the form leaves a lasting rearrangement of the film.", "r²SCAN": 20.4, "LAK": 21.2, "HSE06": 21.5}, {"member": "In:Ga:Zn = 2:2:1, cooled at 10 K/ps", "note": "Over 6 values, with a standard error of about 4.1. In 3, the form leaves a lasting rearrangement of the film. In 6, the form is of a sort that in HSE06 is almost never as stable as charge +1, except in Ga-rich films with no In. In 3, the form is shallow in r²SCAN, and may ionise in a larger cell. In 1, the form lies over another that a wider search found at its site. In 1, the form relaxes to another structure in HSE06.", "r²SCAN": 23.5, "LAK": 24.4, "HSE06": 24.4}], "agreement": {"margin": 5.8, "all methods": {"on_each_member's_sign": {"agree": 2, "disagree": 0}, "on_each_pair's_order": {"agree": 0, "disagree": 0, "too_close_to_tell": 1}}, "LAK against r²SCAN": {"on_each_member's_sign": {"agree": 2, "disagree": 0}, "on_each_pair's_order": {"agree": 0, "disagree": 0, "too_close_to_tell": 1}, "mean_difference": 0.85, "mean_absolute_difference_as_percent_of_the_mean_size": 3.9, "mean_absolute_difference_in_changes_between_members_as_percent_of_their_mean_size": null}, "HSE06 against r²SCAN": {"on_each_member's_sign": {"agree": 2, "disagree": 0}, "on_each_pair's_order": {"agree": 0, "disagree": 0, "too_close_to_tell": 1}, "mean_difference": 1.0, "mean_absolute_difference_as_percent_of_the_mean_size": 4.6, "mean_absolute_difference_in_changes_between_members_as_percent_of_their_mean_size": null}}}, {"quantity": "the mean over a film of the size of ⁶⁷Zn's C_Q at the most changed metal within 4 Å at charge +1, in MHz", "methods_and_checks": ["Plane-wave PAW DFT in VASP 6.6.1, with the potentials In_d, Ga_d_GW, Zn, O and H, at 450 eV, in a periodic amorphous cell of about 72 metal atoms, made self-consistent at the one k-point (¼, ¼, ¼). Each run begins with a rough one in PBEsol, which in a charged cell gives a BRMIX warning, as it starts from neutral atoms. Every run is a single point at a structure that r²SCAN relaxed in our DFT code, in a cell that a learned potential had quenched. A defect's structure is a minimum from a search about one site. It needn't be the lowest there, nor its charge the stable one. The cell has one defect for about 100 O, and a uniform background cancels any charge. Its O are matched to the perfect film's by the least movement, which also names any vacant site, and a distance from the defect is from the nearest of that site and its H. r²SCAN and LAK are meta-GGAs, and HSE06 is a screened hybrid. A quadrupole coupling, as NMR sees it, is C_Q = eQV_zz/h, where V_zz is the largest principal value in size of the electric field gradient at the nucleus, with the atoms at rest and no spin. η is that tensor's asymmetry, from 0 to 1, and near 1 the sign of C_Q means little. Q is 2.85783 for ²H, −25.58 for ¹⁷O, 772 for ¹¹⁵In, 107 for ⁷¹Ga and 122 for ⁶⁷Zn, in mb (Pyykkö, Mol. Phys. 116, 1328, 2018), the last good to 8%. The cores are frozen, so their polarisation is left out. The atoms described are any H, any hydroxyl's O, the nearest metal to any H on metal and, where electrons are trapped, the nearby metal or pair of metals whose spheres gain most s electrons in r²SCAN. Beside an H, those must also match the metals that hold the electrons in our DFT code. If that leaves no O or no metal, the most changed one is added, which is that within 4 Å whose 1s level the defect moves most, up or down. In, Ga and Zn count as bonded to O within 2.65, 2.35 and 2.5 Å, and to H within 2.45, 2.2 and 2.25, and H to O within 1.3. Against PySCF's r²SCAN with all electrons in 11 small molecules, the gradients at In, Ga and Zn were on average 10 to 12% too small with the usual potentials, and 2 to 4% with semicore ones, which free the next s and p shells. With either they were about 4% too small at O, and 3% too large at H. In four cells of amorphous InGaZnO₄, semicore potentials raised In's by 10%, Ga's by 9% and Zn's by 4%. No value here is corrected for that. In five defects' cells with the usual potentials, a cutoff of 600 eV or four k-points moved an element's in r²SCAN by under 1% on average. No larger cell was tried, and no second code has repeated a film. Against seven measured couplings of Zn, Ga and O in crystalline oxides and hydroxides, r²SCAN's median miss was 20%, which misses our bar of 15%, LAK's 20% and HSE06's 18%. r²SCAN's were 20 to 26% too small at three Ga, 43% at the one Zn, and up to 17% too large at three O. With semicore potentials, which we tried afterwards, its median miss was 18%. We found none at In or H, or in a film. Sites with no such form, which can be most of them, give no value. Two sites that lead to one form count once, and a quantity is over those that have it in all its methods. The methods share their atoms, so they can agree on a difference that is only the sample's scatter."], "members": [{"member": "In:Ga:Zn = 3:1:1, cooled at 10 K/ps", "note": "Over 6 values, with a standard error of about 4.4. In 1, the form lies over another that a wider search found at its site. In 1, the form leaves a lasting rearrangement of the film.", "r²SCAN": 33.9, "LAK": 34.5, "HSE06": 34.4}, {"member": "In:Ga:Zn = 2:2:1, cooled at 10 K/ps", "note": "Over 11 values, with a standard error of about 2.0. In 2, the form leaves a lasting rearrangement of the film.", "r²SCAN": 24.0, "LAK": 24.4, "HSE06": 24.8}], "agreement": {"margin": 6.3, "all methods": {"on_each_member's_sign": {"agree": 2, "disagree": 0}, "on_each_pair's_order": {"agree": 1, "disagree": 0}}, "LAK against r²SCAN": {"on_each_member's_sign": {"agree": 2, "disagree": 0}, "on_each_pair's_order": {"agree": 1, "disagree": 0}, "mean_difference": 0.5, "mean_absolute_difference_as_percent_of_the_mean_size": 1.7, "mean_absolute_difference_in_changes_between_members_as_percent_of_their_mean_size": 2.0}, "HSE06 against r²SCAN": {"on_each_member's_sign": {"agree": 2, "disagree": 0}, "on_each_pair's_order": {"agree": 1, "disagree": 0}, "mean_difference": 0.65, "mean_absolute_difference_as_percent_of_the_mean_size": 2.2, "mean_absolute_difference_in_changes_between_members_as_percent_of_their_mean_size": 3.0}}}, {"quantity": "the mean over a film of the size of ⁶⁷Zn's C_Q at the nearest metal to an H on metal at charge −1, in MHz", "methods_and_checks": ["Plane-wave PAW DFT in VASP 6.6.1, with the potentials In_d, Ga_d_GW, Zn, O and H, at 450 eV, in a periodic amorphous cell of about 72 metal atoms, made self-consistent at the one k-point (¼, ¼, ¼). Each run begins with a rough one in PBEsol, which in a charged cell gives a BRMIX warning, as it starts from neutral atoms. Every run is a single point at a structure that r²SCAN relaxed in our DFT code, in a cell that a learned potential had quenched. A defect's structure is a minimum from a search about one site. It needn't be the lowest there, nor its charge the stable one. The cell has one defect for about 100 O, and a uniform background cancels any charge. Its O are matched to the perfect film's by the least movement, which also names any vacant site, and a distance from the defect is from the nearest of that site and its H. r²SCAN and LAK are meta-GGAs, and HSE06 is a screened hybrid. A quadrupole coupling, as NMR sees it, is C_Q = eQV_zz/h, where V_zz is the largest principal value in size of the electric field gradient at the nucleus, with the atoms at rest and no spin. η is that tensor's asymmetry, from 0 to 1, and near 1 the sign of C_Q means little. Q is 2.85783 for ²H, −25.58 for ¹⁷O, 772 for ¹¹⁵In, 107 for ⁷¹Ga and 122 for ⁶⁷Zn, in mb (Pyykkö, Mol. Phys. 116, 1328, 2018), the last good to 8%. The cores are frozen, so their polarisation is left out. The atoms described are any H, any hydroxyl's O, the nearest metal to any H on metal and, where electrons are trapped, the nearby metal or pair of metals whose spheres gain most s electrons in r²SCAN. Beside an H, those must also match the metals that hold the electrons in our DFT code. If that leaves no O or no metal, the most changed one is added, which is that within 4 Å whose 1s level the defect moves most, up or down. In, Ga and Zn count as bonded to O within 2.65, 2.35 and 2.5 Å, and to H within 2.45, 2.2 and 2.25, and H to O within 1.3. Against PySCF's r²SCAN with all electrons in 11 small molecules, the gradients at In, Ga and Zn were on average 10 to 12% too small with the usual potentials, and 2 to 4% with semicore ones, which free the next s and p shells. With either they were about 4% too small at O, and 3% too large at H. In four cells of amorphous InGaZnO₄, semicore potentials raised In's by 10%, Ga's by 9% and Zn's by 4%. No value here is corrected for that. In five defects' cells with the usual potentials, a cutoff of 600 eV or four k-points moved an element's in r²SCAN by under 1% on average. No larger cell was tried, and no second code has repeated a film. Against seven measured couplings of Zn, Ga and O in crystalline oxides and hydroxides, r²SCAN's median miss was 20%, which misses our bar of 15%, LAK's 20% and HSE06's 18%. r²SCAN's were 20 to 26% too small at three Ga, 43% at the one Zn, and up to 17% too large at three O. With semicore potentials, which we tried afterwards, its median miss was 18%. We found none at In or H, or in a film. Sites with no such form, which can be most of them, give no value. Two sites that lead to one form count once, and a quantity is over those that have it in all its methods. The methods share their atoms, so they can agree on a difference that is only the sample's scatter."], "members": [{"member": "In:Ga:Zn = 3:1:1, cooled at 10 K/ps", "note": "Over 11 values, with a standard error of about 1.5. In 4, the form leaves a lasting rearrangement of the film. In 11, the form is of a sort that usually isn't the lowest at this charge. In 1, the form lies over another that a wider search found at its site."}, {"member": "In:Ga:Zn = 2:2:1, cooled at 10 K/ps", "note": "Over 7 values, with a standard error of about 5.7. In 3, the form leaves a lasting rearrangement of the film. In 7, the form is of a sort that usually isn't the lowest at this charge."}]}, {"quantity": "the mean over a film of the size of ⁷¹Ga's C_Q at a metal with a share of the trapped electrons at charge −1 (with two electrons trapped on metals), in MHz", "methods_and_checks": ["Plane-wave PAW DFT in VASP 6.6.1, with the potentials In_d, Ga_d_GW, Zn, O and H, at 450 eV, in a periodic amorphous cell of about 72 metal atoms, made self-consistent at the one k-point (¼, ¼, ¼). Each run begins with a rough one in PBEsol, which in a charged cell gives a BRMIX warning, as it starts from neutral atoms. Every run is a single point at a structure that r²SCAN relaxed in our DFT code, in a cell that a learned potential had quenched. A defect's structure is a minimum from a search about one site. It needn't be the lowest there, nor its charge the stable one. The cell has one defect for about 100 O, and a uniform background cancels any charge. Its O are matched to the perfect film's by the least movement, which also names any vacant site, and a distance from the defect is from the nearest of that site and its H. r²SCAN and LAK are meta-GGAs, and HSE06 is a screened hybrid. A quadrupole coupling, as NMR sees it, is C_Q = eQV_zz/h, where V_zz is the largest principal value in size of the electric field gradient at the nucleus, with the atoms at rest and no spin. η is that tensor's asymmetry, from 0 to 1, and near 1 the sign of C_Q means little. Q is 2.85783 for ²H, −25.58 for ¹⁷O, 772 for ¹¹⁵In, 107 for ⁷¹Ga and 122 for ⁶⁷Zn, in mb (Pyykkö, Mol. Phys. 116, 1328, 2018), the last good to 8%. The cores are frozen, so their polarisation is left out. The atoms described are any H, any hydroxyl's O, the nearest metal to any H on metal and, where electrons are trapped, the nearby metal or pair of metals whose spheres gain most s electrons in r²SCAN. Beside an H, those must also match the metals that hold the electrons in our DFT code. If that leaves no O or no metal, the most changed one is added, which is that within 4 Å whose 1s level the defect moves most, up or down. In, Ga and Zn count as bonded to O within 2.65, 2.35 and 2.5 Å, and to H within 2.45, 2.2 and 2.25, and H to O within 1.3. Against PySCF's r²SCAN with all electrons in 11 small molecules, the gradients at In, Ga and Zn were on average 10 to 12% too small with the usual potentials, and 2 to 4% with semicore ones, which free the next s and p shells. With either they were about 4% too small at O, and 3% too large at H. In four cells of amorphous InGaZnO₄, semicore potentials raised In's by 10%, Ga's by 9% and Zn's by 4%. No value here is corrected for that. In five defects' cells with the usual potentials, a cutoff of 600 eV or four k-points moved an element's in r²SCAN by under 1% on average. No larger cell was tried, and no second code has repeated a film. Against seven measured couplings of Zn, Ga and O in crystalline oxides and hydroxides, r²SCAN's median miss was 20%, which misses our bar of 15%, LAK's 20% and HSE06's 18%. r²SCAN's were 20 to 26% too small at three Ga, 43% at the one Zn, and up to 17% too large at three O. With semicore potentials, which we tried afterwards, its median miss was 18%. We found none at In or H, or in a film. Sites with no such form, which can be most of them, give no value. Two sites that lead to one form count once, and a quantity is over those that have it in all its methods. The methods share their atoms, so they can agree on a difference that is only the sample's scatter."], "members": [{"member": "In:Ga:Zn = 3:1:1, cooled at 10 K/ps", "note": "Over 9 values, with a standard error of about 3.3. In 9, the form is of a sort that in HSE06 is almost never as stable as charge +1, except in Ga-rich films with no In. In 5, the form is shallow in r²SCAN, and may ionise in a larger cell. In 6, the form leaves a lasting rearrangement of the film. In 4, the form lies over another that a wider search found at its site.", "r²SCAN": 22.1, "LAK": 23.0, "HSE06": 23.3}, {"member": "In:Ga:Zn = 2:2:1, cooled at 10 K/ps", "note": "Over 10 values, with a standard error of about 2.0. In 10, the form is of a sort that in HSE06 is almost never as stable as charge +1, except in Ga-rich films with no In. In 3, the form leaves a lasting rearrangement of the film. In 3, the form is shallow in r²SCAN, and may ionise in a larger cell. In 2, the form lies over another that a wider search found at its site. In 2, the form relaxes to another structure in HSE06.", "LAK": 24.1, "HSE06": 23.7}]}, {"quantity": "the mean over a film of the size of ⁷¹Ga's C_Q at the most changed metal within 4 Å at charge +1, in MHz", "methods_and_checks": ["Plane-wave PAW DFT in VASP 6.6.1, with the potentials In_d, Ga_d_GW, Zn, O and H, at 450 eV, in a periodic amorphous cell of about 72 metal atoms, made self-consistent at the one k-point (¼, ¼, ¼). Each run begins with a rough one in PBEsol, which in a charged cell gives a BRMIX warning, as it starts from neutral atoms. Every run is a single point at a structure that r²SCAN relaxed in our DFT code, in a cell that a learned potential had quenched. A defect's structure is a minimum from a search about one site. It needn't be the lowest there, nor its charge the stable one. The cell has one defect for about 100 O, and a uniform background cancels any charge. Its O are matched to the perfect film's by the least movement, which also names any vacant site, and a distance from the defect is from the nearest of that site and its H. r²SCAN and LAK are meta-GGAs, and HSE06 is a screened hybrid. A quadrupole coupling, as NMR sees it, is C_Q = eQV_zz/h, where V_zz is the largest principal value in size of the electric field gradient at the nucleus, with the atoms at rest and no spin. η is that tensor's asymmetry, from 0 to 1, and near 1 the sign of C_Q means little. Q is 2.85783 for ²H, −25.58 for ¹⁷O, 772 for ¹¹⁵In, 107 for ⁷¹Ga and 122 for ⁶⁷Zn, in mb (Pyykkö, Mol. Phys. 116, 1328, 2018), the last good to 8%. The cores are frozen, so their polarisation is left out. The atoms described are any H, any hydroxyl's O, the nearest metal to any H on metal and, where electrons are trapped, the nearby metal or pair of metals whose spheres gain most s electrons in r²SCAN. Beside an H, those must also match the metals that hold the electrons in our DFT code. If that leaves no O or no metal, the most changed one is added, which is that within 4 Å whose 1s level the defect moves most, up or down. In, Ga and Zn count as bonded to O within 2.65, 2.35 and 2.5 Å, and to H within 2.45, 2.2 and 2.25, and H to O within 1.3. Against PySCF's r²SCAN with all electrons in 11 small molecules, the gradients at In, Ga and Zn were on average 10 to 12% too small with the usual potentials, and 2 to 4% with semicore ones, which free the next s and p shells. With either they were about 4% too small at O, and 3% too large at H. In four cells of amorphous InGaZnO₄, semicore potentials raised In's by 10%, Ga's by 9% and Zn's by 4%. No value here is corrected for that. In five defects' cells with the usual potentials, a cutoff of 600 eV or four k-points moved an element's in r²SCAN by under 1% on average. No larger cell was tried, and no second code has repeated a film. Against seven measured couplings of Zn, Ga and O in crystalline oxides and hydroxides, r²SCAN's median miss was 20%, which misses our bar of 15%, LAK's 20% and HSE06's 18%. r²SCAN's were 20 to 26% too small at three Ga, 43% at the one Zn, and up to 17% too large at three O. With semicore potentials, which we tried afterwards, its median miss was 18%. We found none at In or H, or in a film. Sites with no such form, which can be most of them, give no value. Two sites that lead to one form count once, and a quantity is over those that have it in all its methods. The methods share their atoms, so they can agree on a difference that is only the sample's scatter."], "members": [{"member": "In:Ga:Zn = 3:1:1, cooled at 10 K/ps", "note": "Over 4 values, with a standard error of about 2.2. In 1, the form lies over another that a wider search found at its site.", "r²SCAN": 20.8, "LAK": 21.0, "HSE06": 21.7}, {"member": "In:Ga:Zn = 2:2:1, cooled at 10 K/ps", "note": "Over 11 values, with a standard error of about 2.6. In 3, the form leaves a lasting rearrangement of the film.", "r²SCAN": 21.5, "LAK": 21.7, "HSE06": 22.4}], "agreement": {"margin": 3.6, "all methods": {"on_each_member's_sign": {"agree": 2, "disagree": 0}, "on_each_pair's_order": {"agree": 0, "disagree": 0, "too_close_to_tell": 1}}, "LAK against r²SCAN": {"on_each_member's_sign": {"agree": 2, "disagree": 0}, "on_each_pair's_order": {"agree": 0, "disagree": 0, "too_close_to_tell": 1}, "mean_difference": 0.2, "mean_absolute_difference_as_percent_of_the_mean_size": 0.9, "mean_absolute_difference_in_changes_between_members_as_percent_of_their_mean_size": null}, "HSE06 against r²SCAN": {"on_each_member's_sign": {"agree": 2, "disagree": 0}, "on_each_pair's_order": {"agree": 0, "disagree": 0, "too_close_to_tell": 1}, "mean_difference": 0.9, "mean_absolute_difference_as_percent_of_the_mean_size": 4.3, "mean_absolute_difference_in_changes_between_members_as_percent_of_their_mean_size": null}}}]}